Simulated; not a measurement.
{"formula": "LaSb5O12", "space_group": "R-3m", "property": "point defect", "of": {"defect": "O vacancy", "site": ["O", "18h", 0.1316, 0.8684, 0.7167]}, "method": {"name": "r²SCAN supercell at one k-point, searched from several starting structures in PBEsol, corrected for its size, and set against HSE06's band edges", "program": "VASP 6.6.1, with our DFT code for the band edges and the permittivity, and pydefect 0.10.1 for the correction", "known_error": "Seven anion vacancies' levels were 0.6 eV from measured ones on average; formation energies were 0.5 eV off for Schottky and Frenkel pairs, nearly all in halides, and a like calculation of neutral oxygen vacancies was 0.8 eV off."}, "notes": ["The remaining notes are on the crystal's structure and ground state.", "The gap in r²SCAN is typically 20 to 30% too narrow, by our tests."], "caution": "Some of these results are doubtful; see the notes after them.", "structure": {"cell": {"a": 7.306, "c": 16.551}, "sites": [["La", "3a", 0, 0, 0], ["Sb", "6c", 0, 0, 0.3476], ["Sb", "9d", 0.5, 0, 0.5], ["O", "18h", 0.1247, 0.8753, 0.1338], ["O", "18h", 0.1316, 0.8684, 0.7167]], "relaxed_in": "r²SCAN", "starting_structure": "a measured one from the Crystallography Open Database"}, "values": {"host_band_gap_eV": 4.7, "stable_charges": [2, 0, -1, -2], "further_charges_may_be_stable": true, "transition_levels": [{"charges": "+2/0", "above_valence_band_eV": 1.87, "below_conduction_band_eV": 2.83}, {"charges": "0/-1", "above_valence_band_eV": 3.88, "below_conduction_band_eV": 0.82}, {"charges": "-1/-2", "above_valence_band_eV": 4.46, "below_conduction_band_eV": 0.24}], "formation_energy_with_fermi_level_at_valence_band_top_eV": {"+2": -2.33, "+1": -0.14, "0": 1.41, "-1": 5.29, "-2": 9.75}, "formation_energy_with_fermi_level_in_mid_gap_eV": 1.41, "growth_for_these_energies": {"favours_the_defect": "most", "chemical_potentials_from_elements_at_0_K_eV": {"O": -2.12}, "in_equilibrium_with": ["solid Sb₂O₃ from the Materials Project", "solid La₃Sb₅O₁₂ from the Materials Project"]}, "opposite_growth": {"chemical_potentials_from_elements_at_0_K_eV": {"O": -1.32}, "in_equilibrium_with": ["solid SbO₂ from the Materials Project", "solid LaSb₃O₉ from the Materials Project"], "adds_to_formation_energy_eV": 0.8}, "unpaired_electrons": {"+2": 0, "0": 0, "-1": 1, "-2": 0}, "capture_of_a_carrier": {"charge_before": 2, "captures": "electron", "zero_phonon_line_eV": 2.51, "relaxation_energy_eV": 1.2, "mean_phonon_energy_meV": 46, "huang_rhys_factor": 26.1, "classical_barrier_to_nonradiative_capture_eV": 0.36, "emission_peak_if_radiative_eV": 1.31, "emission_width_at_300_K_eV": 0.66}}, "ground_state": {"method": "r²SCAN", "program": "our DFT code", "energy_above_hull_meV_per_atom": 0, "magnetic_order": "none"}, "notes_on_the_results": {"notes": ["Charges from +2 to −2 were calculated, in a supercell of 72 atoms whose images lie 10.1 Å apart. There, at one mean-value k-point, away from Γ, VASP relaxed 17 defect structures with PBEsol, and then, with r²SCAN, the best at each charge that the defect held. A relaxation stops, often at its first step in the second functional, once it is predicted to gain under 4 meV more in the first or 8 meV in the second, and that gain is counted. One that runs out of steps may have up to 50 meV left. The size correction (after Kumagai and Oba) uses a static permittivity of 11.0 to 12.7 by axis. Of two sites it is on the one that is lowest at a charge of 0, by 0.23 eV in PBEsol. Its other charges were started only there, and on another site its levels may differ.", "Aligned by the mean electrostatic potential, HSE06's valence-band top lies 0.54 eV below r²SCAN's, and its conduction-band bottom 0.31 eV above r²SCAN's, whose gap is 3.85 eV with the supercell's settings. These values leave out spin–orbit coupling, which hardly changes the ground state's gap. Unless it is said below, a deep level stays put while those edges move, so its depth changes by that edge's shift.", "The level (+2/0) takes more than one electron at once (negative U), and there the charge +1 lies 0.32 eV higher.", "At a charge of 0, its 2 nearest Sb (at first 1.98 Å away) move by 0.2 to 0.4 Å inwards. At a charge of −1, with one unpaired electron and 44% of the atoms' spin on one Sb, its 2 nearest Sb (at first 1.98 Å away) move about 0.1 Å inwards. At a charge of +2, one Sb atom nearby moves 1.0 Å away from the site, and then has 2 O at 1.98 Å. At a charge of −2, its 2 nearest Sb (at first 1.98 Å away) move about 0.1 Å inwards.", "At a charge of +2 the defect can capture an electron from the conduction-band bottom, which frees 2.51 eV. The atoms then move, by 4.5 amu^½ Å in mass-weighted distance, and give 1.20 eV to phonons, so the emission peaks at 1.31 eV. Of that relaxation, 0.26 eV is the correction for the cell's size, mostly for the ions' polarisation beyond it. The motion and its forces are only those within the cell. By the forces that set off that motion, the phonons' mean energy is 46 meV, and so the Huang–Rhys factor is 26. That makes the band 0.55 eV wide at half its height in the cold, and 0.66 eV at 300 K. The two states' parabolas cross 0.36 eV up, which is the classical barrier to capture without light. Any error in HSE06's gap passes into these energies. This capture is at the level (+2/+1), 2.19 eV above the valence-band top and 2.51 eV below the conduction-band bottom. That isn't among the levels above, since the state at a charge of +1 misses being stable by 0.32 eV where it comes nearest. In that state, with one unpaired electron and 63% of the atoms' spin on one Sb and two O, one Sb atom nearby moves 1.0 Å away from the site, and then has 2 O at 1.98 Å. Stiff modes rule the phonons' mean energy, so the Huang–Rhys factor is a lower bound. The electron is taken from its band's edge, though by this method it first traps itself in this crystal, by 0.45 eV, which would lower the zero-phonon line by as much. In our tests in GaN, this method's emission peaks were 0.15 to 0.9 eV too low.", "That near the conduction-band bottom, and at so high a charge, (−1/−2) may not lie in the gap at all, given the error of the correction for the cell's size.", "A separate search, for the crystal's doping limits, found this defect lower, with a formation energy at the valence-band top of 5.06 eV at a charge of −1, 8.54 eV at −2, 13.55 eV at −3 and 17.16 eV at −4, though perhaps on another site. So a stable charge or a level may be missing or wrong here.", "O₂ is taken as no richer than at 1000 K and 1 bar, and all else is at 0 K. With the Fermi level less than 1.17 eV above the valence-band top its energy is below zero, so it would form until it had pushed the Fermi level back.", "The level (−1/−2) lies inside r²SCAN's own conduction band, and would leave the gap if it moved with that edge to HSE06's. By this method, the last electron at a charge of −2 is bound hardly more deeply, if at all, than one that traps itself in the perfect crystal, which gains 0.45 eV with its self-interaction avoided. So it may belong or pass to the host, and that charge may not be stable. Only the nearest neighbours are listed, so longer bonds may be left out. HSE06 often makes so wide a gap too narrow, by a few tenths of an eV or, in the widest, by over 2 eV, so levels may lie further from one edge or both than is given, and one just inside the true gap may be missed. The edges' error also passes into the formation energies of charged states, and of those with a shallow or localised carrier."]}, "run_times": {"this_property": ["Our DFT code, r²SCAN single point (18 atoms, 50 k-points): 13 s on 4 vCPUs (Intel Xeon).", "Our DFT code, HSE06 single point with band energies (18 atoms, 3×3×3 k-mesh, bands at 5 k-points): 63 s on 16 vCPUs (AMD EPYC).", "Our DFT code, r²SCAN single point with band energies (18 atoms, 80 k-points, bands at 4 k-points): 18 s on 4 vCPUs (Intel Xeon).", "Our DFT code, r²SCAN DFPT Γ-point phonons, permittivity and Born charges with their ground state (18 atoms, 50 k-points, further k-points of its own for the field's response): 37 s on 16 vCPUs (AMD EPYC).", "pydefect, finite-size charge corrections, 18 runs: 2 to 3 s each on 4 vCPUs (AMD EPYC), summing to 51 s.", "Its runs, timed or not, include those on the perfect crystal, and any on an element, but not those behind its hull of competing phases."]}}